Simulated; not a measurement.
{"formula": "Sc5In4Al", "space_group": "P4/mmm", "property": "a calculation that gave no result", "of": {"calculation": "magnetocrystalline anisotropy", "settings": {"functional": "r2SCAN", "self-consistent": false}}, "method": {"name": "magnetocrystalline anisotropy, for the crystal as relaxed in r²SCAN", "program": "dft"}, "notes": ["The remaining notes are on the crystal's structure and ground state.", "r²SCAN can give a metal moments that are too large, or that the real one lacks, and can choose the wrong order."], "caution": "The crystal's structure or ground state is in some doubt; see the notes after the results.", "structure": {"cell": {"a": 3.166, "c": 21.619}, "sites": [["Sc", "1a", 0, 0, 0], ["Sc", "2g", 0, 0, 0.2039], ["Sc", "2g", 0, 0, 0.4079], ["In", "2h", 0.5, 0.5, 0.1018], ["In", "2h", 0.5, 0.5, 0.3051], ["Al", "1d", 0.5, 0.5, 0.5]], "relaxed_in": "r²SCAN", "starting_structure": "a calculated one from the Alexandria database"}, "ground_state": {"method": "r²SCAN", "program": "dft", "energy_above_hull_meV_per_atom": 6, "magnetic_order": "antiferromagnetic", "kind_of_order_is_decided_in_this_method": false}, "notes_on_the_results": {"notes": ["The anisotropy is not settled, since the spins' response to spin–orbit coupling could not be solved.", "The remaining notes are on the crystal's structure and ground state.", "The crystal's relaxation moved far from the starting structure.", "The magnetic order is undecided, since the lowest states are too close to rank with confidence."]}, "run_times": {"this_calculation": ["r²SCAN single point with force-theorem magnetic anisotropy, stopped by an error (20 atoms, 144 k-points, spin-polarised): 90 s on 16 vCPUs (AMD EPYC)."]}}